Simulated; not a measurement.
{"formula": "NiAl5", "space_group": "I4/mcm", "property": "plasma frequency and Fermi velocity", "method": {"name": "r²SCAN", "program": "The DFT code and BoltzTraP2 26.3.1", "known_error": "In our tests on 28 metals, its plasma frequencies missed the measured ones by 13% in the median and were mostly too high, most of all in the magnets Fe and FeSn, at 1.7 and 2.6 times the measured."}, "notes": ["BoltzTraP2 interpolated the bands from 726 irreducible k-points. The sums over the Fermi surface are at 300 K, without spin–orbit coupling. The plasma frequency is Drude's, unscreened. All electrons are taken to have one mean free path λ, which isn't calculated. Correlations that make electrons heavier are left out."], "values": {"plasma_frequency_eV": 4.37, "rms_fermi_velocity_1e5_m_per_s": 7.06, "resistivity_times_mean_free_path_1e-16_ohm_m2": 19.2, "lowest_plasma_frequency_eV": 3.85, "highest_plasma_frequency_eV": 5.25, "resistivity_times_mean_free_path_along_best_axis_1e-16_ohm_m2": 13.7, "resistivity_times_mean_free_path_along_worst_axis_1e-16_ohm_m2": 23.9}, "structure": {"cell": {"a": 6.165, "c": 9.772}, "sites": [["Ni", "4a", 0, 0, 0.25], ["Al", "4c", 0, 0, 0], ["Al", "16l", 0.1544, 0.6544, 0.144]], "relaxed_in": "r²SCAN", "starting_structure": "a calculated one from the Alexandria database"}, "ground_state": {"method": "r²SCAN", "program": "dft", "energy_above_hull_meV_per_atom": 26, "magnetic_order": "none"}, "notes_on_the_results": {"notes": ["The plasma frequency is 3.85 eV in the ab plane and 5.25 along c, with a root mean square of 4.37. On their own k-mesh, these sums have 0.23 states per eV and atom at the Fermi level.", "The resistivity times λ is 23.9 × 10⁻¹⁶ Ω m² in the ab plane and 13.7 along c, with a harmonic mean of 19.2."]}, "run_times": {"this_property": ["r²SCAN single point with band energies (12 atoms, 245 k-points, bands at 50 k-points): 12 s on 4 vCPUs (AMD EPYC).", "r²SCAN single point with band energies, 6 runs (12 atoms, 245 k-points): from 9 s (bands at 114 k-points) to 14 s (bands at 320 k-points) on 16 vCPUs (AMD EPYC), summing to 62 s.", "BoltzTraP2, band interpolation and Boltzmann transport, 4 runs (12 atoms): from 10 s (5 bands, 288 irreducible k-points) to 12 s (6 bands, 50 irreducible k-points) on 4 vCPUs (Intel Xeon), summing to 44 s.", "Together these used 20 vCPU-minutes."]}}